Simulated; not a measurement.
{"material": "MoSi2", "space_group": "I4/mmm (139)", "method": "Plane-wave PAW DFT in our DFT code, on a perfect, fully ordered crystal, which may really be disordered, or stable only at another pressure or temperature. The main method, r²SCAN, relaxed it at 0 K within its space group, and searched its primitive cell for a lower electronic or magnetic state. Its Fermi surface is in r²SCAN, PBEsol, LAK (the meta-GGA of Lebeda, Aschebrock and Kümmel), HSE06 and r²SCAN with spin–orbit coupling, all from that structure and any moments, with no further search. Spin–orbit coupling is left out unless it's named. The interpolated bands were cut into sheets at a row of energies, for a thermal mean at 295 K, and Chambers's formula was summed over the electrons' semiclassical orbits on them, without magnetic breakdown. Except in any section on phonons, the scattering isn't calculated. Every state is assumed to have either the same mean free path λ or the same relaxation time, whose size then cancels from the weak-field Hall coefficient.", "definitions": "The Hall tensor R is that of E = (R B) × J, and is negative for electrons. Its mean is a third of its trace. The Hall density is 1/|eR|, from that mean, and counts the carriers only for a single round pocket. ρλ is the resistivity times an equal path, and its mean is that of the mean conductivity. The Hall mobility is the size of the mean R over the mean resistivity, so in an anisotropic metal it mixes directions. It's left out where the anisotropy is extreme, or puts it above the mobility for every choice of axes. The ballistic conductance is per area of the named plane. x lies along a, y in the plane of a and b, and z at right angles to both.", "tests": "Our tests, as shares of a Hall tensor's largest component (or of 0.5e-10 m³/C, if that is more), for assumed scattering: in the main method, finer meshes and sheets moved about 4,000 metals' tensors at 0 K by a median 0.3%, about one in 100 by over 10%, and the worst by 56%. Our own sum over the triangles stands in for the orbits where the usual sheets failed, where ρλ differs over tenfold between directions, or where the tensors at 0 and 295 K lie very far apart. In PBEsol, VASP with BoltzTraP2 repeated 131 cells of up to 8 atoms within a median 2.5% for equal paths and 5% for equal times, though a tenth were over about 20% off, and the worst 73%. The finer settings moved the mean transverse magnetoresistance at 100 T nm by a median 0.3% of itself and up to 20%, where it's over 0.001%. HSE06's k-mesh is twice as coarse as the others', and neither it nor the phonons' meshes were tested.", "lab_check": "Our Hall coefficients missed their lab check, which was fixed beforehand for equal paths. In 15 nonmagnetic compounds at room temperature, two of them silicides and none an aluminide, the main method's differed from the measured ones by a median 59%, with one sign wrong, and 5 of 14 elements' signs were wrong too. For equal times the compounds' differed by 57%, with no sign wrong. With the phonons' own scattering they differed by 39%, with no sign wrong, in the 14 that gave a value. Most of the measurements are of films or were read off figures, and three doubtful ones were left out. Other studies of three of our worst misses, which we looked for only afterwards, differ from those used by up to tenfold and lie nearer to ours, so these figures may overstate our errors up to twofold.", "series": ["Wiring metals, liners' compounds and the leading candidates: Hall coefficients", "The Mo–Si system: Hall coefficients"], "doubts": ["Some of these results are doubtful; see the notes after them."], "with_the_phonons'_scattering": {"method": "The linearised Boltzmann equation was solved at 295 K, at each functional's own 0 K lattice and without spin–orbit coupling, with harmonic phonons and their couplings from density-functional perturbation theory. It leaves out thermal expansion, anharmonicity, defects and all other scattering. The mean free path is ρλ over the resistivity, averaged over three axes.", "by_method": {"r²SCAN": {"Hall_coefficient_1e-10_m3_C": {"field along a": -4.78, "field along c": 59.0, "mean": 16.5}, "resistivity_uohm_cm": {"along a": 18.1, "along c": 12.2, "mean": 15.6}, "mean_free_path_nm": 37.4, "Hall_mobility_cm2_V_s": 110.0, "cell_lengths_A": [3.202, 3.202, 7.818]}, "PBEsol": {"Hall_coefficient_1e-10_m3_C": {"field along a": -2.43, "field along c": 51.2, "mean": 15.5}, "resistivity_uohm_cm": {"along a": 17.6, "along c": 12.2, "mean": 15.3}, "mean_free_path_nm": 33.4, "Hall_mobility_cm2_V_s": 100.0, "cell_lengths_A": [3.19, 3.19, 7.821]}, "RPBE": {"Hall_coefficient_1e-10_m3_C": {"field along a": -3.37, "field along c": 54.9, "mean": 16.0}, "resistivity_uohm_cm": {"along a": 20.1, "along c": 13.4, "mean": 17.2}, "mean_free_path_nm": 31.7, "Hall_mobility_cm2_V_s": 93.0, "cell_lengths_A": [3.231, 3.231, 7.905]}}, "the_resistivity's_lab_check": "This method missed its lab check. At room temperature the main method differed from the measured phonon-limited resistivities of 10 compounds by a factor of 1.6 on average (7 too low). Studies of one compound can differ by 70%. It differed from 16 less certain values, most of which include defects' resistance, by a factor of 1.9 on average (15 too low)."}, "Hall_coefficient_at_295_K_for_assumed_scattering_1e-10_m3_C": {"r²SCAN": {"equal_mean_free_paths": {"field along a": -15.3, "field along c": 46.5, "mean": 5.31}, "equal_relaxation_times": {"field along a": -7.88, "field along c": 54.7, "mean": 13.0}}, "PBEsol": {"equal_mean_free_paths": {"field along a": -13.4, "field along c": 40.7, "mean": 4.62}, "equal_relaxation_times": {"field along a": -5.75, "field along c": 49.3, "mean": 12.6}}, "LAK": {"equal_mean_free_paths": {"field along a": -17.9, "field along c": 54.9, "mean": 6.33}, "equal_relaxation_times": {"field along a": -10.7, "field along c": 62.4, "mean": 13.6}}, "HSE06": {"equal_mean_free_paths": {"field along a": -20.4, "field along c": 64.8, "mean": 8.03}, "equal_relaxation_times": {"field along a": -10.7, "field along c": 74.2, "mean": 17.6}}, "r²SCAN with spin–orbit coupling": {"equal_mean_free_paths": {"field along a": -15.4, "field along c": 46.7, "mean": 5.34}, "equal_relaxation_times": {"field along a": -7.94, "field along c": 55.0, "mean": 13.1}}}, "its_mean_for_equal_paths": {"sign": "All 5 methods with a value have it positive, though they share that assumption.", "range_across_methods_1e-10_m3_C": 3.41, "as_percent_of_their_mean_size": 58.0}, "from_that_mean": {"r²SCAN": {"sign": "as of holes", "Hall_density_1e22_per_cm3": 1.18, "Hall_density_per_atom": 0.157, "Hall_mobility_for_each_nm_of_path_cm2_V_s": 0.902}, "PBEsol": {"sign": "as of holes", "Hall_density_1e22_per_cm3": 1.35, "Hall_density_per_atom": 0.181, "Hall_mobility_for_each_nm_of_path_cm2_V_s": 0.872}, "LAK": {"sign": "as of holes", "Hall_density_1e22_per_cm3": 0.986, "Hall_density_per_atom": 0.132, "Hall_mobility_for_each_nm_of_path_cm2_V_s": 0.957}, "HSE06": {"sign": "as of holes", "Hall_density_1e22_per_cm3": 0.778, "Hall_density_per_atom": 0.104, "Hall_mobility_for_each_nm_of_path_cm2_V_s": 1.1}, "r²SCAN with spin–orbit coupling": {"sign": "as of holes", "Hall_density_1e22_per_cm3": 1.17, "Hall_density_per_atom": 0.156, "Hall_mobility_for_each_nm_of_path_cm2_V_s": 0.902}}, "by_band_in_r²SCAN_for_equal_paths": {"about": "The bands near the Fermi level, upwards in energy, but for those with next to no part. Two that a screw axis sticks together on a face of the zone count as one.", "bands": [{"percent_of_the_conductivity": 49.7, "part_of_the_mean_Hall_coefficient_1e-10_m3_C": 20.6}, {"percent_of_the_conductivity": 50.3, "part_of_the_mean_Hall_coefficient_1e-10_m3_C": -15.2}]}, "magnetoresistance": {"about": "The rise of the resistivity in a field, in % and to no finer than 0.001, for equal paths. It depends only on the field times the path. A mean is over fields and currents along x, y and z. These values have no lab check.", "transverse_mean": {"r²SCAN": {"100 T nm": 0.47, "1000 T nm": 29.0}, "PBEsol": {"100 T nm": 0.46, "1000 T nm": 27.0}, "LAK": {"100 T nm": 0.51, "1000 T nm": 32.0}, "HSE06": {"100 T nm": 0.54, "1000 T nm": 35.0}, "r²SCAN with spin–orbit coupling": {"100 T nm": 0.48, "1000 T nm": 29.0}}, "longitudinal_mean": {"r²SCAN": {"100 T nm": 0.01, "1000 T nm": 0.4}, "PBEsol": {"100 T nm": 0.011, "1000 T nm": 0.44}, "LAK": {"100 T nm": 0.011, "1000 T nm": 0.41}, "HSE06": {"100 T nm": 0.009, "1000 T nm": 0.29}, "r²SCAN with spin–orbit coupling": {"100 T nm": 0.011, "1000 T nm": 0.41}}, "in_r²SCAN_at_100_T_nm": {"field along x": {"current along x": 0.014, "current along y": 0.44, "current along z": 0.6}, "field along y": {"current along x": 0.44, "current along y": 0.014, "current along z": 0.6}, "field along z": {"current along x": 0.38, "current along y": 0.38, "current along z": 0.002}}}, "Fermi_surface": {"r²SCAN": {"rho_lambda_1e-16_ohm_m2": {"along a": 64.6, "along c": 50.0, "mean": 58.9}, "mean_speed_1e5_m_s": 6.43, "ballistic_conductance_1e15_S_m2": {"(001)": 0.12, "(100)": 0.108, "(110)": 0.113, "(101)": 0.126, "(111)": 0.121}}, "PBEsol": {"rho_lambda_1e-16_ohm_m2": {"along a": 60.2, "along c": 42.7, "mean": 53.0}, "mean_speed_1e5_m_s": 6.11, "ballistic_conductance_1e15_S_m2": {"(001)": 0.139, "(100)": 0.117, "(110)": 0.121, "(101)": 0.139, "(111)": 0.133}}, "LAK": {"rho_lambda_1e-16_ohm_m2": {"along a": 70.2, "along c": 59.2, "mean": 66.1}, "mean_speed_1e5_m_s": 6.4, "ballistic_conductance_1e15_S_m2": {"(001)": 0.103, "(100)": 0.0995, "(110)": 0.104, "(101)": 0.113, "(111)": 0.11}}, "HSE06": {"rho_lambda_1e-16_ohm_m2": {"along a": 76.1, "along c": 66.9, "mean": 72.7}, "mean_speed_1e5_m_s": 6.83, "ballistic_conductance_1e15_S_m2": {"(001)": 0.092, "(100)": 0.0913, "(110)": 0.0961, "(101)": 0.103, "(111)": 0.101}}, "r²SCAN with spin–orbit coupling": {"rho_lambda_1e-16_ohm_m2": {"along a": 65.1, "along c": 50.1, "mean": 59.2}, "mean_speed_1e5_m_s": 6.4, "ballistic_conductance_1e15_S_m2": {"(001)": 0.12, "(100)": 0.108, "(110)": 0.113, "(101)": 0.125, "(111)": 0.121}}}, "at_0_K": {"Hall_coefficient_1e-10_m3_C": {"r²SCAN": {"equal_mean_free_paths": {"field along a": -15.3, "field along c": 46.6, "mean": 5.32}, "equal_relaxation_times": {"field along a": -7.87, "field along c": 55.1, "mean": 13.1}}, "PBEsol": {"equal_mean_free_paths": {"field along a": -13.5, "field along c": 40.8, "mean": 4.61}, "equal_relaxation_times": {"field along a": -5.74, "field along c": 49.6, "mean": 12.7}}, "LAK": {"equal_mean_free_paths": {"field along a": -18.0, "field along c": 55.0, "mean": 6.31}, "equal_relaxation_times": {"field along a": -10.7, "field along c": 62.8, "mean": 13.8}}, "HSE06": {"equal_mean_free_paths": {"field along a": -20.4, "field along c": 64.8, "mean": 8.0}, "equal_relaxation_times": {"field along a": -10.7, "field along c": 74.6, "mean": 17.7}}, "r²SCAN with spin–orbit coupling": {"equal_mean_free_paths": {"field along a": -15.4, "field along c": 46.8, "mean": 5.34}, "equal_relaxation_times": {"field along a": -7.93, "field along c": 55.4, "mean": 13.2}}}, "largest_change_of_a_component_with_finer_meshes_and_sheets_in_r²SCAN": {"equal_mean_free_paths": {"1e-10_m3_C": 0.034, "percent_of_the_largest_component": 0.1}, "equal_relaxation_times": {"1e-10_m3_C": 0.052, "percent_of_the_largest_component": 0.1}}}, "second_code": {"method": "VASP 6.6.1's PBEsol bands on the same structure, interpolated by BoltzTraP2 and summed at 295 K by our own code. That interpolation converges slowly where bands cross, so its values on a coarser mesh are given too.", "Hall_coefficient_1e-10_m3_C_from_10440_distinct_k_points": {"equal_mean_free_paths": {"field along a": -13.4, "field along c": 40.5, "mean": 4.59}, "equal_relaxation_times": {"field along a": -5.71, "field along c": 49.0, "mean": 12.5}}, "Hall_coefficient_1e-10_m3_C_from_4609_distinct_k_points": {"equal_mean_free_paths": {"field along a": -13.3, "field along c": 40.5, "mean": 4.59}, "equal_relaxation_times": {"field along a": -5.72, "field along c": 49.0, "mean": 12.5}}, "largest_difference_from_dft's_PBEsol_as_percent_of_its_largest_component": {"equal_mean_free_paths": 0.4, "equal_relaxation_times": 0.5}}, "copper_calculated_likewise": {"Hall_coefficient_at_295_K_1e-10_m3_C": {"with_the_phonons'_scattering": {"r²SCAN": -0.399, "PBEsol": -0.389, "RPBE": -0.477}, "equal_mean_free_paths": {"r²SCAN": -0.357, "PBEsol": -0.358, "LAK": -0.35, "HSE06": -0.375}, "equal_relaxation_times": {"r²SCAN": -0.452, "PBEsol": -0.453, "LAK": -0.444, "HSE06": -0.472}}, "transverse_magnetoresistance_at_100_T_nm_percent": {"r²SCAN": 0.027, "PBEsol": 0.027, "LAK": 0.027, "HSE06": 0.028}}, "structure_in_r²SCAN": {"conventional_cell": {"lengths_A": [3.2018, 3.2018, 7.8181], "angles_deg": [90.0, 90.0, 90.0]}, "primitive_vectors_A": [[-1.6009, 1.6009, 3.9091], [1.6009, -1.6009, 3.9091], [1.6009, 1.6009, -3.9091]], "fractional_sites": [["Mo", 0.0, 0.0, 0.0], ["Si", 0.3353, 0.3353, 0.0], ["Si", 0.6647, 0.6647, 0.0]]}, "notes_on_the_results": {"doubts": ["In r²SCAN its bands' parts of the mean Hall coefficient for equal paths nearly cancel, so unequal scattering could change even its sign."]}, "run_times": ["r²SCAN relaxation of the crystal, with a search for lower electronic states, in our DFT code (3 atoms): 209 s on 16 vCPUs (AMD EPYC).", "r²SCAN Fermi sheets at 295 K, with their orbits in a magnetic field, in our DFT code (3 atoms): 15 s on 16 vCPUs (AMD EPYC).", "r²SCAN Fermi sheets at 0 K, with their orbits in a magnetic field, in our DFT code, 2 runs (3 atoms): 14 to 353 s each on 16 vCPUs (AMD EPYC, Intel Xeon).", "PBEsol Fermi sheets at 295 K, with their orbits in a magnetic field, in our DFT code (3 atoms): 39 s on 16 vCPUs (Intel Xeon).", "PBEsol Fermi sheets at 0 K, with their orbits in a magnetic field, in our DFT code (3 atoms): 14 s on 16 vCPUs (Intel Xeon).", "LAK Fermi sheets at 295 K, with their orbits in a magnetic field, in our DFT code (3 atoms): 26 s on 16 vCPUs (AMD EPYC).", "LAK Fermi sheets at 0 K, with their orbits in a magnetic field, in our DFT code (3 atoms): 27 s on 16 vCPUs (Intel Xeon).", "HSE06 Fermi sheets at 295 K, with their orbits in a magnetic field, in our DFT code (3 atoms): 84 s on 16 vCPUs (Intel Xeon).", "HSE06 Fermi sheets at 0 K, with their orbits in a magnetic field, in our DFT code (3 atoms): 104 s on 16 vCPUs (Intel Xeon).", "r²SCAN with spin–orbit coupling Fermi sheets at 295 K, with their orbits in a magnetic field, in our DFT code (3 atoms): 96 s on 16 vCPUs (Intel Xeon).", "r²SCAN with spin–orbit coupling Fermi sheets at 0 K, with their orbits in a magnetic field, in our DFT code (3 atoms): 47 s on 16 vCPUs (Intel Xeon).", "r²SCAN phonons and their Hall coefficient, in our DFT code (3 atoms): 2,372 s on 32 vCPUs (Intel Xeon).", "PBEsol relaxation of the crystal, with a search for lower electronic states, in our DFT code (3 atoms): 33 s on one H200.", "PBEsol phonons and their Hall coefficient, in our DFT code (3 atoms): 1,389 s on 32 vCPUs (Intel Xeon).", "RPBE relaxation of the crystal, with a search for lower electronic states, in our DFT code (3 atoms): 28 s on one H200.", "RPBE phonons and their Hall coefficient, in our DFT code (3 atoms): 1,247 s on 32 vCPUs (Intel Xeon)."]}